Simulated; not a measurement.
{"formula": "K4HgSb2", "space_group": "R-3m", "property": "lattice thermal conductivity", "of": {"temperature_K": 600}, "method": {"name": "the phonons' Boltzmann equation with three-phonon, four-phonon and isotope scattering, and wave-like tunnelling between branches, on forces from r²SCAN+rVV10", "program": "The DFT code, phono3py 4.13 and FourPhonon 1.3, with our own scripts for the force constants", "known_error": "In our tests near 300 K, some in PBEsol, crystals that were too anharmonic for this method or had imaginary modes came out at 0.3 to 4 times the measured value."}, "notes": ["The crystal is taken as perfectly ordered, and any mixing of its elements on one kind of site, as in a solid solution, would usually lower the conductivity, and greatly if their masses differ widely.", "An element's sites are numbered in the order in which the structure lists them.", "Wavevectors q are in the reciprocal axes of the conventional cell.", "The values leave out spin–orbit coupling.", "The remaining notes are on the crystal's structure and ground state.", "The gap in r²SCAN+rVV10 is typically 20 to 30% too narrow, by our tests.", "With spin–orbit coupling a gap in r²SCAN+rVV10 is usually too narrow, so it needn't be nearer the real one than the gap without."], "caution": "Some of these results are doubtful; see the notes after them.", "values": {"conductivity_W_per_m_K": null}, "structure": {"cell": {"a": 5.957, "c": 29.637}, "sites": [["K", "6c", 0, 0, 0.2075], ["K", "6c", 0, 0, 0.3845], ["Hg", "3a", 0, 0, 0], ["Sb", "6c", 0, 0, 0.0895]], "relaxed_in": "r²SCAN+rVV10", "starting_structure": "a calculated one from the Open Quantum Materials Database"}, "ground_state": {"method": "r²SCAN+rVV10", "program": "dft", "energy_above_hull_meV_per_atom": 0, "magnetic_order": "none"}, "notes_on_the_results": {"notes": ["The conductivity isn't settled, since in displacements as large as thermal motion's at 600 K the cubic forces are 41.3% of the harmonic ones, and we trust force constants of the lattice at rest only up to 30%. The fitted force constants give no imaginary phonon.", "Its phonons' widths are on average 9.1% of their frequencies, where we trust this perturbation theory only up to 8%. Without four-phonon scattering, whose calculated rates are unsure once they are so high, the mean width would be 5.9%. The solution itself came to 0.46 W/(m K), as a mean over directions. That and the figures below may be far off, and count as no values. In our tests, crystals that were too anharmonic mostly came out at 0.4 to 0.9 times their measured conductivities, but CuI at 4 times. The force constants were fitted to the forces in 114 randomly displaced supercells, with Born charges found by perturbation theory with r²SCAN.", "By direction, the solution came to 0.45 W/(m K) in the plane of a and b, and 0.47 along c.", "The heat capacity is 0.95 MJ/(m³ K). In displacements as large as classical thermal motion's, the cubic forces are 41% of the harmonic ones. The strongest bonds set that figure, which says little of a loosely held atom. Over all the modes, most of which carry little heat, the phonons' widths are on average 9.1% of their frequencies, and would be 5.9% without four-phonon scattering. Four-phonon collisions make 24% of the scattering of those that carry the heat.", "Half of the heat is carried by phonons below 23 cm⁻¹, and nine tenths below 52, in a spectrum that reaches 203 and whose widest gap runs from 159 to 191. Half is carried by free paths of over 8.6 nm, in modes that hold 1.4% of the heat capacity. Half is carried by phonons that are faster than 1.5 km/s, and half by those that live longer than 5.3 ps. These medians follow whichever modes still carry the heat, so more scattering can raise them.", "By frequency, in steps of 10 cm⁻¹ from zero, the shares of the heat are 9, 32, 29, 13, 5, 3, 1, 1, 1 and 2%, with 3% above 100. By branch, counted from the lowest at each wavevector, the first 6 carry 29, 26, 19, 9, 7 and 1%, and the other 15 together 10%.", "These are the 8 modes with the largest shares of the heat on this mesh of 1,521 wavevectors, each with its number of equivalent wavevectors, its frequency, speed and lifetime, and their joint share: branch 3 at q = (1/13, 0, 0), ×6, 13 cm⁻¹, 2.6 km/s, 23 ps, 4.7%; branch 2 at q = (1/13, 0, 0), ×6, 8 cm⁻¹, 1.6 km/s, 51 ps, 3.6%; branch 3 at q = (0, 0, 1/3), ×2, 12 cm⁻¹, 3.3 km/s, 31 ps, 2.5%; branch 3 at q = (0, 1/13, 1/3), ×6, 16 cm⁻¹, 2.5 km/s, 16 ps, 2.3%; branch 3 at q = (1/13, 0, 1/3), ×6, 16 cm⁻¹, 2.4 km/s, 15 ps, 2.0%; branch 2 at q = (1/13, 0, 1/3), ×6, 11 cm⁻¹, 1.9 km/s, 21 ps, 1.8%; branch 1 at q = (1/13, 1/13, 1/3), ×12, 14 cm⁻¹, 1.9 km/s, 12 ps, 1.7%; branch 2 at q = (0, 1/13, 1/3), ×6, 11 cm⁻¹, 1.9 km/s, 20 ps, 1.6%. The modes nearest Γ also stand for the longer waves that the mesh misses, so their shares, and those of the lowest frequencies, depend on the mesh. The four-phonon rates are sampled at random, so the lifetime and share of a mode that is scattered mostly that way can be far off.", "It would be 27% higher without four-phonon scattering, the same with one isotope of each element, and 1% lower by relaxation times, which treat every collision as resisting the flow. Tunnelling between modes gives 21% of it, or 0.10 W/(m K), which is left out of the shares of the heat above. Our own correction for the longest sound waves, which phono3py's mesh samples poorly, gives 8% of the conductivity. In grains of 100 nm, whose walls scatter every phonon, it is 0.40 W/(m K), or 87% as much. That includes 0.10 W/(m K) of tunnelling, which was calculated again with the walls' scattering added to the modes' widths. Of the heat in those grains, tunnelling aside, half is carried below 25 cm⁻¹ and nine tenths below 59, and the lowest three branches carry 69%. With tunnelling, the conductivity within such a grain is 0.39 W/(m K) along a, 0.39 along b and 0.41 along c. Tunnelling isn't calculated again for the mean values without four-phonon scattering and with one isotope of each element, but is held at 0.10 W/(m K).", "By the fitted force constants, the lowest optical mode at Γ is 25 cm⁻¹, moving the atoms mostly perpendicular to c, with 73% of its kinetic energy on Sb and 27% on K (14% on K1 and 13% on K2); and the lowest mode of the waves that double the cell, at q = (0, 0, 3/2), is 14 cm⁻¹, moving the atoms mostly perpendicular to c, with 68% of its kinetic energy on Sb and 32% on K (20% on K1 and 12% on K2). Under 40 cm⁻¹ the fit can be off by tens of cm⁻¹, and can hide a weak instability. A mode can be low because its atoms are heavy, so these shares needn't show which atom is held most loosely.", "At 600 K its phonons are strongly damped. Heat then also shifts their frequencies, which is left out, and can change the value by a third or more.", "A separate calculation of its harmonic spectrum, by frozen waves, found no imaginary mode at its own wavevectors."]}, "run_times": {"this_property": ["Drawing of randomly displaced supercells: 2 s on 4 vCPUs (AMD EPYC).", "r²SCAN+rVV10 single point, 92 runs: from 7 s (35 atoms, 6 k-points) to 40 s (21 atoms, 3×3×3 k-mesh) on 16 vCPUs, summing to 27 min.", "r²SCAN+rVV10 single point, 26 runs: from 24 s (21 atoms, 6 k-points) to 50 s (35 atoms, 3 k-points) on 4 vCPUs (Intel Xeon), summing to 15 min.", "r²SCAN DFPT permittivity and Born charges with their ground state (7 atoms, 108 k-points, further k-points of its own for the field's response): 51 s on 16 vCPUs (Intel Xeon).", "phono3py and FourPhonon, phonon Boltzmann transport with three-phonon scattering and randomly sampled four-phonon processes, after a fit of force constants to given forces (7 atoms, 1,521 three-phonon q-points): 3.0 min on 16 vCPUs (AMD EPYC).", "Together these used 9.3 vCPU-hours."]}}